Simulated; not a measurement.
{"formula": "ZrPd6Au2", "space_group": "P4_2/mnm", "property": "optical response and colour of a metal", "method": {"name": "r²SCAN", "program": "dft", "known_error": "In our tests on 21 metals, its reflectance near 633 nm missed the measured one by 4 percentage points in the median, but by 19 to 28 in copper, TiN and AuAl₂, and in an earlier test by 38 in VN."}, "notes": ["The spectrum is that of independent particles, without local fields or spin–orbit coupling. The free electrons' damping isn't calculated, but taken as 0.1 eV. The transitions between bands are smeared by 0.1 eV, and their lifetimes, which would smooth peaks and dips, are left out.", "A reflectance is a flat surface's at normal incidence, and the colour is that of its mirror reflection in daylight. They and ε are means over polarisations. The film is free-standing and has that mean ε, and the sunlight is AM1.5G. The sphere is far smaller than the wavelength, and a value for a range is a mean over photon energy. The dip is the lowest clear local minimum from 390 to 750 nm, and its place is only rough.", "r²SCAN puts the filled d bands of Au too high, so any transitions from them begin too low, in a true metal by some tenths of an eV.", "The lowest plasmon is taken as the first energy at which ε₁ rises through zero with an ε₂ under 2, or under 5 if that zero is sharp."], "values": {"unscreened_plasma_energy_of_free_electrons_eV": 4.47, "least_unscreened_plasma_energy_over_polarisations_eV": 3.58, "polarisation_of_plasmon_and_onset": "across c", "lowest_plasmon_eV": null, "interband_onset_eV": null, "reflectance_percent": {"450 nm": 53, "550 nm": 54, "633 nm": 58, "650 nm": 58}, "permittivity_at_633_nm": {"ε1": -2.0, "ε2": 24}, "dip_in_reflectance": {"wavelength_nm": 480, "reflectance_percent": 51}, "interband_ε2": {"0.5 eV": 51, "0.75 eV": 31, "1 eV": 26, "1.25 eV": 26, "1.5 eV": 27, "2 eV": 23, "3 eV": 21, "5 eV": 5.9}, "plasmonic_quality_−ε1/ε2_at_633_nm": 0.09, "colour_CIELAB": {"L*": 79, "a*": 2, "b*": 2, "C*": 3}, "sunlight_absorbed_by_an_opaque_piece_percent": 40, "daylight_through_a_10_nm_film_percent": 22, "width_of_hyperbolic_range_eV": 0.0, "absorption_of_a_small_sphere_in_water_um2_per_um3": {"400 to 700 nm": 13, "700 to 1350 nm": 5.2}, "mean_interband_ε2_from_800_to_2500_nm": 30}, "structure": {"cell": {"a": 8.378, "c": 4.095}, "sites": [["Zr", "2a", 0, 0, 0], ["Pd", "4f", 0.3395, 0.3395, 0], ["Pd", "8i", 0.0046, 0.3311, 0], ["Au", "4g", 0.3267, 0.6733, 0]], "relaxed_in": "r²SCAN", "starting_structure": "a calculated one from the Alexandria database"}, "ground_state": {"method": "r²SCAN", "program": "dft", "energy_above_hull_meV_per_atom": 0, "magnetic_order": "none"}, "notes_on_the_results": {"notes": ["The free electrons' plasma energy is 4.47 eV (4.9 across c and 3.6 along c). The plasmon is given for light polarised across c, where the crystal conducts best. That polarisation's ε₁ first rises through zero at 1.33 eV, but with an ε₂ of 24 that is too damped to count as a plasmon. That polarisation has no plasmon up to 24 eV.", "For light polarised across c, the ε₂ of the transitions between bands is already over 1 at 0.3 eV, the lowest energy that is looked at, so no onset is given.", "At 633 nm, depending on the polarisation, it reflects 55% across c and 62% along c, a contrast of 7 points.", "The absorption of a small sphere of it in water has no strong, clear peak between 0.5 and 5 eV, but rises to 90 μm² per μm³ by 5 eV. The sphere's plasmon needs ε₁ near −3.5 and a small ε₂.", "From 2.06 eV to 2.93 eV, ε₁ is negative for one polarisation and positive for another, and that is the widest of several such stretches. But to count as hyperbolic it has to be larger in size than ε₂ in both, and no such range is 0.05 eV wide. Within that stretch it comes nearest at 2.78 eV, where ε is 2.8 + 21i across c and −2.4 + 18i along c."]}, "run_times": {"this_property": ["r²SCAN single point with independent-particle optics (18 atoms, 216 k-points, 318 bands, k·p interpolation between the k-points): 6.8 min on 4 vCPUs (Intel Xeon)."]}}